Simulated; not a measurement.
{"formula": "Mn2GaCrO6", "space_group": "P1", "property": "refractive index and optical absorption", "method": {"name": "r²SCAN+U by independent particles, moved to HSE06's gap, without excitons, local fields, phonons or spin–orbit coupling", "program": "dft", "known_error": "We have no test on magnets, and in our tests on 54 other crystals with direct gaps over 1.2 eV, it missed the refractive index measured below the gap by 3% on average."}, "notes": ["The onsets share the error of HSE06's gap. In our tests on 44 magnetic insulators of 3d metals, HSE06 missed the measured gap, mostly an edge of absorption, by 0.7 eV on average, and was usually too wide.", "The remaining notes are on the crystal's structure and ground state.", "In our tests on oxides, the gap in r²SCAN with a U missed measured ones by 0.5 eV on average, and was about as often too wide as too narrow.", "r²SCAN+U can choose the wrong magnetic order, or give one to a crystal that really has none."], "caution": "Some of these results are doubtful; see the notes after them.", "values": {"refractive_index_at_long_wavelengths": 2.33, "electronic_permittivity": 5.41, "refractive_index_at_589_nm": 2.55, "refractive_index_at_589_nm_by_polarisation": {"at 33° from b": 2.32, "at 29° from c": 2.58, "at 9° from a": 2.72}, "birefringence_at_long_wavelengths": 0.235, "birefringence_at_589_nm": 0.405, "abbe_number": null, "onset_of_direct_absorption_at_1_per_μm_eV": 2.59, "onset_above_band_gap_eV": 0.02, "onset_of_direct_absorption_at_10_per_μm_eV": 2.68, "direct_absorption_at_589_nm_per_μm": 0, "efficiency_of_an_ideal_solar_cell_0.5_μm_thick_by_direct_absorption_percent": 10.7}, "structure": {"cell": {"a": 4.979, "b": 5.032, "c": 5.335, "alpha": 64.53, "beta": 62.24, "gamma": 61.12}, "sites": [["Mn", "1a", 0, 0, 0], ["Mn", "1a", 0.4931, 0.5001, 0.5108], ["Ga", "1a", 0.1933, 0.2104, 0.3911], ["Cr", "1a", 0.693, 0.7009, 0.9131], ["O", "1a", 0.097, 0.4226, 0.6952], ["O", "1a", 0.28, 0.9275, 0.1903], ["O", "1a", 0.4078, 0.8046, 0.6984], ["O", "1a", 0.5839, 0.308, 0.2033], ["O", "1a", 0.8065, 0.0842, 0.7201], ["O", "1a", 0.8879, 0.5874, 0.2214]], "relaxed_in": "r²SCAN+U (U = 1.7 eV on Mn and 1 eV on Cr)", "starting_structure": "a calculated one from the Alexandria database"}, "ground_state": {"method": "r²SCAN+U", "program": "dft", "energy_above_hull_meV_per_atom": 60, "magnetic_order": "antiferromagnetic"}, "notes_on_the_results": {"notes": ["Every transition is moved up by 1.40 eV, which makes the least direct gap 2.59 eV, as in HSE06. That is also its band gap, to within 0.02 eV.", "The transition across r²SCAN+U's least direct gap is weak: its Kane energy 2|p|²/m is 0.06 eV, as a mean over polarisations. No transition at that point up to 3.0 eV higher has a mean Kane energy of 1 eV. But absorption is strong just above that gap, so the transition across the least direct gap doesn't describe the edge.", "The polarisations' onsets lie close together: their spread, from where one reaches 1 per μm to where all do, is 0.04 eV.", "Up to 10 eV, the mean ε₂, smoothed, has peaks of 4.9 at 2.9 eV, 2.5 at 3.8 eV and 5.7 at 8.2 eV.", "The mean index rises by 0.4541 from 656 to 486 nm, for an Abbe number of 3.4, which doesn't count, since the crystal absorbs at or near those wavelengths.", "Sunlight (AM1.5G) offers 5.4 mA/cm² above the band gap of 2.57 eV, of which a film 500 nm thick on a mirror, with no reflection at its front, absorbs 5.1. With only the radiative loss of a perfect absorber with that gap, a film's efficiency would be 10.7%. That is as uncertain as the absorption near the edge.", "The shift exceeds the gap that it corrects, so the strength of the absorption near the edge is uncertain. Where that absorption is strong, the index is uncertain too, even at long wavelengths. In a magnet one shift for all transitions is crude, and those within an ion's own shell, which colour many such crystals, are missing.", "The remaining notes are on the crystal's structure and ground state.", "In rougher runs, whose k-points may differ, another magnetic order has nearly the lowest one's energy, and a gap in r²SCAN+U that is about 0.7 eV narrower."]}, "run_times": {"this_property": ["HSE06 single point with band energies (20 atoms, 40 k-points, bands at 8 k-points, spin-polarised): 2.1 min on 16 vCPUs (AMD EPYC).", "r²SCAN+U single point with independent-particle optics, 2 runs (20 atoms, 192 k-points, spin-polarised): 2.4 min (1 k-point for the optics, 55 empty bands) and 37 min (79 empty bands) on 16 vCPUs (AMD EPYC).", "Together these used 11 vCPU-hours."]}}